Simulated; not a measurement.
{"formula": "GaAl3N4", "space_group": "Pm", "property": "vacancy", "of": {"defect": "Al vacancy", "site": ["Al", "1b", 0.4988, 0.5, 0.8313], "charge": 0}, "method": {"name": "r²SCAN supercell, relaxed in a fixed cell", "program": "dft", "known_error": "In 25 pure metals the vacancy's energy was 0.3 eV from the measured one on average and up to 1.1 eV off, and five vacancies other than O's in compounds with a gap were 0.2 to 1.1 eV too low; no alloy or metallic compound was checked, and of magnetic compounds only two oxides, whose O vacancies were 0.3 and 0.9 eV too high."}, "notes": ["It is in a supercell of 96 atoms that repeats every 10.8 Å.", "In the compound the chemical potential of Al is at most its element's, and wherever it is lower, the vacancy costs less by as much.", "Only the neutral defect was calculated, though in a crystal with a gap a charged one may cost less.", "An element's sites are numbered in the order in which the structure lists them.", "The remaining notes are on the crystal's structure and ground state.", "The gap in r²SCAN is typically 20 to 30% too narrow, by our tests."], "caution": "Some of these results are doubtful; see the notes after them.", "values": {"formation_energy_with_its_atom_put_in_its_element_eV": 9.49, "the_same_with_no_atom_moved_eV": 10.21, "element_as": "fcc Al (space group Fm-3m)", "change_of_net_moment_muB": 3.0}, "structure": {"cell": {"a": 5.038, "b": 3.125, "c": 5.411, "beta": 90.04}, "sites": [["Ga", "1a", 0, 0, 0], ["Al", "1a", 0.4985, 0, 0.3346], ["Al", "1b", 0.4988, 0.5, 0.8313], ["Al", "1b", 0.9992, 0.5, 0.4989], ["N", "1a", 0.3888, 0, 0.9999], ["N", "1a", 0.8761, 0, 0.3403], ["N", "1b", 0.3768, 0.5, 0.4991], ["N", "1b", 0.8741, 0.5, 0.8255]], "relaxed_in": "r²SCAN", "starting_structure": "a calculated one from the Materials Project"}, "ground_state": {"method": "r²SCAN", "program": "dft", "energy_above_hull_meV_per_atom": 4, "magnetic_order": "none"}, "notes_on_the_results": {"notes": ["Of the sites that DFT relaxed, the cheapest is Al2.", "Relaxing moves the nearest atoms: 4 N by 0.21 Å outwards on average.", "The crystal's gap in r²SCAN is 4.15 eV, and the vacancy leaves 1.0 electrons in it, about 0.3 eV above the valence band, and 3.0 empty states in it, about 1.4 eV above the valence band.", "Many real oxides, nitrides and halides trap a hole on one or two anions beside a cation's vacancy, and a functional without exact exchange tends to spread it. So such a vacancy's empty levels may lie much deeper in the gap, and nothing here shows that it is a shallow acceptor.", "A learned potential (PET-OMat) gave DFT its first guesses, and found no other low minimum by pushing the atoms around this vacancy. 21 further starting structures for DFT had a new bond between two of the vacancy's anions, or one anion moved into the empty site. Those gave no clearly lower form. Also relaxed: Al1 from its first guess, 0.02 eV higher (its largest move is N's 0.23 Å and its highest filled level lies about 0.3 eV above the valence band); Al3 from its first guess, 0.05 eV higher (its largest move is N's 0.20 Å and its highest filled level lies about 0.3 eV above the valence band); Al3 from a starting structure with an anion in the empty site, 1.96 eV higher (its largest move is N's 1.97 Å, its shortest new contact is N–N at 1.48 Å and its highest filled level lies about 1.3 eV above the valence band); Al2 from a starting structure with an anion in the empty site, 2.08 eV higher; Al3 from a starting structure with bonded anions, 2.10 eV higher; Al2 from a starting structure with an anion in the empty site, 2.27 eV higher; Al3 from a starting structure with an anion in the empty site, 2.47 eV higher; Al1 from a starting structure with an anion in the empty site, 2.49 eV higher; Al1 from a starting structure with bonded anions, 2.69 eV higher; Al2 from a starting structure with bonded anions, 2.74 eV higher; Al1 from a starting structure with an anion in the empty site, 2.78 eV higher; Al3 from a starting structure with bonded anions, 2.81 eV higher; and 5 more."]}, "run_times": {"this_property": ["The learned potential PET-OMat, relaxations of a supercell with a vacancy (95 atoms, 3 defect positions): 75 s on 16 vCPUs (AMD EPYC).", "r²SCAN relaxation in a fixed cell, 5 runs (95 atoms, 9 k-points, 5 steps): from 4 s to 5 s (spin-polarised) on one H100 GPU, summing to 22 s.", "r²SCAN relaxation in a fixed cell, 9 runs (95 atoms, 9 k-points): from 39 s (8 steps) to 81 s (9 steps) on 16 vCPUs (AMD EPYC), summing to 9.2 min.", "r²SCAN relaxation in a fixed cell (96 atoms, 9 k-points, 4 steps): 88 s on 4 vCPUs (Intel Xeon Platinum 8488C).", "r²SCAN single point, 14 runs: from 5 s (8 atoms, 108 k-points) to 3.0 min (95 atoms, 9 k-points, spin-polarised) on 4 vCPUs, summing to 24 min.", "r²SCAN single point (95 atoms, 9 k-points, spin-polarised): 70 s on 16 vCPUs (Intel Xeon).", "r²SCAN single point, 2 runs (95 atoms, 9 k-points, spin-polarised): 4 s each on one H100 GPU.", "r²SCAN relaxation in a fixed cell, 34 runs (95 atoms, 9 k-points): from 37 s (10 steps) to 80 s (17 steps) on 16 vCPUs (AMD EPYC), summing to 32 min.", "r²SCAN single point, 48 runs (95 atoms, 9 k-points, spin-polarised): 25 to 53 s each on 16 vCPUs (AMD EPYC), summing to 28 min.", "Together these used 21 vCPU-hours and 30 s of an H100.", "Its runs, timed or not, include those on the perfect crystal, but not any shared ones behind its element's energy."]}}